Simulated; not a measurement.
{"formula": "Li9Ge4", "space_group": "Cmcm", "property": "orbital make-up of the electronic states", "method": {"name": "r²SCAN, with Löwdin's projections of the states", "program": "our DFT code", "known_error": "In our tests on 61 crystals, our DFT code and VASP agreed within 0.05 eV on a centre and 1 point on a share nine times in ten, but another choice of orbitals often changes a share by 10 to 60% of itself, and typically moves a centre by 0.1 eV, or by 0.3 for an early metal's d and 0.7 for a metal's p."}, "notes": ["Our DFT code projects the states on free atoms' orbitals, made orthogonal by Löwdin's method, and our own script averages over energy, so counts and shares are approximate.", "A shell's centre is the mean energy of the middle 80% of its filled states, over all its element's atoms, and its marks are the means around their 10% and 90% points. Its count includes its share of the bonds, so a formally empty shell has one too.", "Energies are from the Fermi level, and states are counted down to −17 eV. A shell may have gaps between its marks, so its centre is a mean and needn't be a level. Weight in a distant band can pull a mark far out, and the centre too.", "Densities of states are of both spins, and are converged to about 5%, except beside narrow peaks and in dips. Those at the Fermi level are averaged over about 0.1 eV, so beside a steep edge they take in its tail.", "The rest of the states lies in shells that aren't named, such as most elements' outer s, or in no orbital, as between the atoms. Most metals' empty p shells aren't projected on, so their neighbours' counts and shares take in part of that weight.", "The remaining notes are on the crystal's structure and ground state.", "The crystal's structure is within 0.1 Å of space group P6_3/mmc.", "A real form can lie above another if it is made at high pressure or temperature. DFT can also misrank two forms, as r²SCAN puts rutile above anatase, and hcp Co above bcc."], "caution": "The crystal's structure or ground state is in some doubt; see the notes after the results.", "structure": {"cell": {"a": 4.442, "b": 7.685, "c": 23.584}, "sites": [["Li", "4c", 0, 0.1678, 0.25], ["Li", "8f", 0, 0.1674, 0.1312], ["Li", "8f", 0, 0.1671, 0.0164], ["Li", "8f", 0, 0.1662, 0.5937], ["Li", "8f", 0, 0.5011, 0.1751], ["Ge", "8f", 0, 0.1654, 0.6997], ["Ge", "8f", 0, 0.5004, 0.0538]], "relaxed_in": "r²SCAN", "starting_structure": "a measured one from the Crystallography Open Database"}, "values": {"filled_shells": {"Ge 4s": {"electrons_per_atom": 1.5, "centre_eV": -8.34, "lower_mark_eV": -10.0, "upper_mark_eV": -5.2}, "Ge 4p": {"electrons_per_atom": 3.7, "centre_eV": -2.21, "lower_mark_eV": -4.5, "upper_mark_eV": -0.7}}, "states_at_the_fermi_level_per_eV_per_atom": 0.19, "mean_states_per_eV_per_atom_in_ranges_from_the_fermi_level": {"−1.5 to 0 eV": 0.26, "−0.3 to 0 eV": 0.18, "0 to 0.3 eV": 0.21, "0 to 1.5 eV": 0.15}, "shares_at_the_fermi_level_percent": {"Ge 4p": 80, "Ge 4s": 3, "the rest": 17}, "states_at_the_fermi_level_per_eV_per_atom_of_its_element": {"Ge 4s": 0.02, "Ge 4p": 0.5}}, "ground_state": {"method": "r²SCAN", "program": "our DFT code", "energy_above_hull_meV_per_atom": 11, "magnetic_order": "none"}, "notes_on_the_results": {"notes": ["Within 1.5 eV of the Fermi level the density of states, per eV and atom and averaged over about 0.1 eV, is highest (0.45) at −1.45 eV. Within 1.5 eV of the Fermi level it is lowest (0.096) at +1.40 eV.", "The remaining notes are on the crystal's structure and ground state.", "The crystal's relaxation moved far from the starting structure.", "Its volume ends 7% smaller than in the measured structure from which it began, which is beyond the usual error.", "The crystal lies 11 meV per atom above another structure of this formula, one built by analogy with a form of Li₉Si₄, in space group C2/m."]}, "run_times": {"this_property": ["Our DFT code, r²SCAN single point with density of states (26 atoms, 243 k-points, 867-point k-mesh for the density of states): 57 s on 16 vCPUs (AMD EPYC)."]}}